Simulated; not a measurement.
{"formula": "CdSiAs2", "space_group": "I-42d", "property": "core-level shift in X-ray photoemission", "of": {"line": "Si 2p", "reference": "silicon, in space group 227"}, "method": {"name": "r²SCAN without spin–orbit coupling, with a core electron taken out of one atom in a supercell of 64 atoms, and the valence electrons relaxed (ΔSCF). Our own script subtracts the reference crystal's result", "program": "VASP 6.6.1, with our DFT code and pydefect 0.10.1 for a charged supercell's images", "known_error": "In our tests on 31 lines of mostly covalent crystals with a gap and no oxygen or halogen, it missed the measured shifts by 0.3 eV on average, usually too high, and by about 0.9 in diamond, AlN and ZnS, while in ionic oxides most shifts were about 1 eV too high."}, "notes": ["The hole leaves the supercell charged. The screening part includes a correction of +0.16 eV for its periodic images, with the electrons' permittivity of 11.3 to 11.4 that our DFT code gives in r²SCAN.", "Counted from the valence band's top, as the known error's measurements of such crystals are too, a shift tells as much of that top as of the atom's charge. Counted from the Fermi level, as most spectra are, the line would lie higher by up to that top's real distance from the conduction band. The top is r²SCAN's, whose error differs between kinds of state, so a small shift between two crystals with unlike tops may be the functional's.", "The reference is counted from its valence band's top, so the shift is higher than it would be from its Fermi level, by up to its gap. The reference's hole is corrected for its periodic images, and that is subtracted with it.", "A positive shift is a higher binding energy than the reference's. The initial-state part is from the level's depth in the ground state, and the screening part is positive where the hole is screened less well than in the reference. Satellites, vibrations and surfaces are left out.", "The level's depth is from the crystal's own cell, and the screening part from two runs of the supercell with the same settings, with the hole and without. There the hole's atom is a species of its own, and the others may have softer PAW files.", "The reference was calculated at its measured structure."], "structure": {"cell": {"a": 5.918, "c": 10.937}, "sites": [["Cd", "4a", 0, 0, 0], ["Si", "4b", 0, 0, 0.5], ["As", "8d", 0.2905, 0.25, 0.125]], "relaxed_in": "r²SCAN", "starting_structure": "a calculated one from the Materials Project"}, "values": {"binding_energy_from_the_valence_band_top_eV": 99.91, "binding_energy_shift_eV": 1.12, "initial_state_part_eV": 1.19, "screening_part_eV": -0.06, "counted_from": "the valence band's top", "reference_counted_from": "the valence band's top"}, "ground_state": {"method": "r²SCAN", "program": "our DFT code", "energy_above_hull_meV_per_atom": 0, "magnetic_order": "none"}, "notes_on_the_results": {"notes": ["The remaining notes are on the crystal's structure and ground state.", "At its size, the gap in r²SCAN is typically 20 to 40% too narrow, by our tests, and can be under half the real one."]}, "run_times": {"this_property": ["Our DFT code, r²SCAN DFPT permittivity and Born charges with their ground state (8 atoms, 200 k-points, further k-points of its own for the field's response): 34 s on 16 vCPUs (AMD EPYC).", "Our DFT code, r²SCAN DFPT permittivity and Born charges with their ground state (2 atoms, 9×9×9 k-mesh, 9×9×9 k-mesh for the density and further k-points of its own for the field's response): 3 s on 4 vCPUs (AMD EPYC).", "pydefect, image-charge correction, 2 runs: 2 s each on 4 vCPUs (AMD EPYC).", "Its runs, timed or not, include those on its reference."]}}